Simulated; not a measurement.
{"formula": "Ba4TiN4", "space_group": "P-1", "property": "point defect", "of": {"defect": "K on Ba's site", "site": ["Ba", "2i", 0.2471, 0.7304, 0.4604]}, "method": {"name": "HSE06 supercell at one k-point, with the atoms held where r²SCAN left them after a search in PBEsol, and corrected for its size", "program": "VASP 6.6.1, with our DFT code for the band gap and the permittivities, and pydefect 0.10.1 for the correction"}, "notes": ["Only the nearest neighbours are listed, so longer bonds may be left out.", "A shallow level's depth isn't the hybrid's own, since the model takes its mass and permittivity from the study in r²SCAN.", "The remaining notes are on the crystal's structure and ground state.", "The gap in r²SCAN is typically 20 to 30% too narrow, by our tests."], "caution": "Some of these results are doubtful; see the notes after them.", "values": {"host_band_gap_eV": 1.67, "stable_charges": [2, 0, -1], "transition_levels": [{"charges": "+2/0", "above_valence_band_eV": null, "below_conduction_band_eV": null}, {"charges": "0/-1", "above_valence_band_eV": 0.02, "below_conduction_band_eV": 1.65, "kind": "shallow acceptor"}]}, "structure": {"cell": {"a": 6.716, "b": 6.79, "c": 9.646, "alpha": 72.2, "beta": 79.42, "gamma": 66}, "sites": [["Ba", "2i", 0.2114, 0.005, 0.0617], ["Ba", "2i", 0.2471, 0.7304, 0.4604], ["Ba", "2i", 0.2697, 0.0766, 0.6542], ["Ba", "2i", 0.2914, 0.5245, 0.8797], ["Ti", "2i", 0.2312, 0.3381, 0.2562], ["N", "2i", 0.035, 0.1746, 0.3177], ["N", "2i", 0.0755, 0.6388, 0.1373], ["N", "2i", 0.4004, 0.3141, 0.4113], ["N", "2i", 0.4591, 0.1807, 0.1267]], "relaxed_in": "r²SCAN", "starting_structure": "a calculated one from the Materials Project"}, "ground_state": {"method": "r²SCAN", "program": "our DFT code", "energy_above_hull_meV_per_atom": 44, "magnetic_order": "none"}, "notes_on_the_results": {"notes": ["Charges from +3 to −1 were calculated, in a supercell of 54 atoms whose images lie 10.7 Å apart. There, at one mean-value k-point, away from Γ, VASP relaxed 18 defect structures with PBEsol, and then, with r²SCAN, the best at each charge that the defect held. A relaxation stops, often at its first step in the second functional, once it is predicted to gain under 4 meV more in the first or 8 meV in the second, and that gain is counted. One that runs out of steps may have up to 50 meV left. The size correction (after Kumagai and Oba) uses a static permittivity of 21 to 31 by axis. Of three sites it is on the one that is lowest at a charge of −1, by 0.01 and 0.11 eV in PBEsol. Its other charges were started only there, and on another site its levels may differ. Of the four sites that Ba has, only three were calculated.", "VASP then ran HSE06 on four of the defect's structures and on the perfect cell, with the atoms held. Those are the states that were stable in r²SCAN or might become so, and the hybrid hasn't tested any other charge. The valence-band top is the perfect cell's highest level, moved by r²SCAN's step from its k-point to the true top, and the gap of 1.7 eV is HSE06's by our DFT code.", "As the Fermi level rises through the gap, the defect's charge goes from +2 to 0, then −1. (+2/0) isn't settled: at a charge of +1, a further electron may well be held like the one before it, but this method can't show by how much. (0/−1) is shallow: no deeper state of its hole was found, and a hydrogen-like model with a calculated band mass of 1.1 free-electron masses binds it by roughly 0.022 eV.", "Counting from the valence-band top, the study from r²SCAN's energies, in the same gap, has (0/−1) shallow, about 0.022 eV from the valence-band top by a hydrogen-like model.", "At a charge of −1, it has 4 N at 2.73 to 2.91 Å and 1 Ba at 3.29 Å, where Ba had 4 N at 2.64 to 2.78 Å and 1 Ba at 3.44 Å. At a charge of +2, with one unpaired electron and 74% of the atoms' spin on two N, it has 4 N at 2.73 to 2.93 Å, where Ba had 4 N at 2.64 to 2.78 Å, and lies 0.3 Å off the site, and one N atom has moved 1.8 Å off its site, and two N have formed a bond of 1.38 Å.", "In HSE06 some of the charge is in a band at a charge of 0, so that state is left out.", "At a charge of +3, HSE06 leaves a force of 2.3 eV/Å, net of any in the perfect cell, on an atom of a localised state that misses being stable by 0.36 eV, so that state might gain up to some tenths of an eV by relaxing.", "These further numbers aren't settled. A state at a charge of 0 isn't counted, since some of the charge is in a band. If it is counted, then by HSE06's own states, at +3, +2, 0 and −1, (+2/0) lies 0.02 eV above the valence-band top, and (0/−1) lies 0.03 eV above the valence-band top. The energy of so spread a hole depends on the cell. At its one k-point, the perfect crystal's highest filled level lies 0.18 eV below the valence-band top, and the hole gains up to 0.11 eV by exchange with itself."], "on_the_method": {"known_error": "Only two deep acceptors' levels were checked, which were 0.06 and 0.13 eV deeper than measured."}}, "run_times": {"this_property": ["Our DFT code, r²SCAN single point (18 atoms, 24 k-points): 18 s on 4 vCPUs (Intel Xeon).", "Our DFT code, HSE06 single point with band energies (18 atoms, 48 k-points, bands at 1 k-point): 2.6 min on 32 vCPUs (Intel Xeon).", "Our DFT code, r²SCAN single point with band energies (18 atoms, 60 k-points, bands at 4 k-points): 10 s on 16 vCPUs (Intel Xeon).", "Our DFT code, r²SCAN DFPT Γ-point phonons, permittivity and Born charges with their ground state (18 atoms, 75 k-points, further k-points of its own for the field's response): 91 s on 16 vCPUs (AMD EPYC).", "pydefect, finite-size charge corrections, 24 runs: 2 to 4 s each on 4 vCPUs, summing to 74 s.", "Its runs, timed or not, include those on the perfect crystal, and the semilocal search for the defect's structures."]}}